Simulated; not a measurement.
{"formula": "Li3Cd2IrO6", "space_group": "C2/m", "property": "Mössbauer parameters", "of": {"nucleus": "193Ir"}, "method": {"name": "r²SCAN", "program": "dft", "known_error": "These runs use the DFT code's usual PAW data, as the ground state did."}, "notes": ["The hyperfine field rests on the calculated magnetic order, leaves out its orbital and dipolar parts, which can be as large, and isn't given as a value. It has hardly been tested at this nucleus, and may be several times off.", "Spin–orbit coupling is left out, which can move the gradients at and beside Ir. In our tests it moved some heavy elements' by next to nothing, and Bi's in Bi₂Se₃ by over half.", "The gradients are those of the magnetic state, whose order, uneven filling of the orbitals or slight distortion can give a site a gradient or an asymmetry that the structure's symmetry forbids.", "The gradient at Ir depends on how its open d shell is filled, which spin–orbit coupling, left out here, can change. In our tests on four salts of Fe with nearly degenerate d orbitals, the splittings were mostly 1.6 to 3 times too large.", "The remaining notes are on the crystal's structure and ground state.", "The ground state's two gaps alone don't show whether spin–orbit coupling has inverted the bands.", "Without a U, r²SCAN can turn an insulating oxide or halide with moments into a metal.", "The magnetic orders were compared without spin–orbit coupling, which is strong on Ir, and can change which is lowest.", "r²SCAN can give a metal moments that are too large, or that the real one lacks, and can choose the wrong order."], "caution": "The crystal's structure or ground state is in some doubt; see the notes after the results.", "values": {"sites": {"Ir": {"isomer_shift_mm_per_s": 0.01, "quadrupole_splitting_mm_per_s": 0.89, "Vzz_1e21_V_per_m2": 5.62, "asymmetry": 0.44, "Vzz_axis": "at 47° to its shortest bond (to O)", "contact_hyperfine_field_T": null}}}, "structure": {"cell": {"a": 5.484, "b": 9.925, "c": 5.131, "beta": 109.01}, "sites": [["Li", "2a", 0, 0, 0], ["Li", "4g", 0, 0.3698, 0], ["Cd", "4h", 0, 0.1715, 0.5], ["Ir", "2d", 0, 0.5, 0.5], ["O", "4i", 0.2727, 0, 0.7319], ["O", "8j", 0.215, 0.3594, 0.7406]], "relaxed_in": "r²SCAN", "starting_structure": "a calculated one, made by putting other elements into a structure from the Materials Project or the Crystallography Open Database and relaxing it with the learned potential PET-OMat"}, "ground_state": {"method": "r²SCAN", "program": "dft", "energy_above_hull_meV_per_atom": 70, "magnetic_order": "antiferromagnetic", "kind_of_order_is_decided_in_this_method": false}, "notes_on_the_results": {"notes": ["The parameters are for atoms at rest. Velocities are for the γ ray of 73 keV. The splitting has the sign of eQVzz, for the ground level's tabulated quadrupole moment Q of +751 mb (Stone, IAEA, INDC(NDS)-0833, 2021).", "At Ir, a coarser mesh of k-points changes the quadrupole splitting by 0.11 mm/s.", "At Ir the calculation gives a contact hyperfine field of size 53.6 T.", "By Löwdin's projections in the DFT code, Ir's d orbitals hold 6.79 electrons, and dxy + dx²−y² − (dxz + dyz)/2 − dz² is +0.08, with z along the axis of Vzz. These counts move charge from anions to cations, so they compare only between sites with like neighbours, and to about 0.03 electron. A positive imbalance makes Vzz more positive, but uneven p orbitals, which aren't counted, often outweigh it.", "The isomer shift is against Ir metal, from the density at the nucleus by a straight line that is fitted to the measured shifts of 7 sites. So few sites make the known error itself unsure, and five of them are complex ions, which we calculated in salts of our own choice.", "The remaining notes are on the crystal's structure and ground state.", "The magnetic order is undecided, since the lowest states are too close to rank with confidence.", "By the formula's charges, its Ir has four 5d electrons, and in an octahedron spin–orbit coupling usually leaves such an ion with no moment (J = 0). So the real crystal may well have no moments on Ir, and no order of them. In our tests K₂OsBr₆ and Ba₂YIrO₆ kept their moments even with the coupling, though both are really non-magnetic (Warzanowski et al., doi:10.1103/PhysRevB.108.125120, 2023; and Hammerath et al., arXiv:1707.06027, 2017)."]}, "run_times": {"this_property": ["r²SCAN single point with electric field gradients (24 atoms, 768 k-points, spin-polarised): 2.8 min on 16 vCPUs (Intel Xeon).", "r²SCAN single point with electric field gradients on a coarser k-mesh as a check (24 atoms, 405 k-points, spin-polarised): 70 s on 16 vCPUs (Intel Xeon).", "r²SCAN single point (24 atoms, 384 k-points, spin-polarised): 2.3 min on 16 vCPUs (Intel Xeon).", "Together these used 1.7 vCPU-hours."]}}